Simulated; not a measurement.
{"formula": "Mg14ZrNi", "space_group": "P-6m2", "property": "orbital make-up of the electronic states", "method": {"name": "r²SCAN, with Löwdin's projections of the states", "program": "our DFT code", "known_error": "In our tests on 61 crystals, our DFT code and VASP agreed within 0.05 eV on a centre and 1 point on a share nine times in ten, but another choice of orbitals often changes a share by 10 to 60% of itself, and typically moves a centre by 0.1 eV, or by 0.3 for an early metal's d and 0.7 for a metal's p."}, "notes": ["Our DFT code projects the states on free atoms' orbitals, made orthogonal by Löwdin's method, and our own script averages over energy, so counts and shares are approximate.", "A shell's centre is the mean energy of the middle 80% of its filled states, over all its element's atoms, and its marks are the means around their 10% and 90% points. Its count includes its share of the bonds, so a formally empty shell has one too.", "Energies are from the Fermi level, and states are counted down to −12 eV, or −17 for Zr 4d. A shell may have gaps between its marks, so its centre is a mean and needn't be a level. Weight in a distant band can pull a mark far out, and the centre too.", "Densities of states are of both spins, and are converged to about 5%, except beside narrow peaks and in dips. Those at the Fermi level are averaged over about 0.1 eV, so beside a steep edge they take in its tail."], "caution": "Some of these results are doubtful; see the notes after them.", "values": {"filled_shells": {"Zr 4d": {"electrons_per_atom": 4.1, "centre_eV": -0.98, "lower_mark_eV": -2.9, "upper_mark_eV": -0.2}, "Ni 3d": {"electrons_per_atom": 9.1, "centre_eV": -1.14, "lower_mark_eV": -1.8, "upper_mark_eV": -0.6}}, "states_at_the_fermi_level_per_eV_per_atom": 0.37, "mean_states_per_eV_per_atom_in_ranges_from_the_fermi_level": {"−1.5 to 0 eV": 0.79, "−0.3 to 0 eV": 0.39, "0 to 0.3 eV": 0.44, "0 to 1.5 eV": 0.44}, "shares_at_the_fermi_level_percent": {"Zr 4d": 24, "Ni 3d": 8, "the rest": 68}, "states_at_the_fermi_level_per_eV_per_atom_of_its_element": {"Zr 4d": 1.43, "Ni 3d": 0.47}}, "structure": {"cell": {"a": 6.284, "c": 9.931}, "sites": [["Mg", "2g", 0, 0, 0.2373], ["Mg", "3j", 0.8271, 0.1729, 0], ["Mg", "3k", 0.8367, 0.1633, 0.5], ["Mg", "6n", 0.4919, 0.5081, 0.2627], ["Zr", "1c", "1/3", "2/3", 0], ["Ni", "1d", "1/3", "2/3", 0.5]], "relaxed_in": "r²SCAN", "starting_structure": "a calculated one from the Alexandria database"}, "ground_state": {"method": "r²SCAN", "program": "our DFT code", "energy_above_hull_meV_per_atom": 109, "magnetic_order": "none"}, "notes_on_the_results": {"notes": ["Within 1.5 eV of the Fermi level the density of states, per eV and atom and averaged over about 0.1 eV, is highest (1.27) at −1.30 eV. It stays above half of that from −1.58 to −1.12 eV, which reaches beyond those 1.5 eV. Within 1.5 eV of the Fermi level it is lowest (0.31) at the upper end of that range.", "The rest of the states lies in shells that aren't named, such as most elements' outer s, or in no orbital, as between the atoms. At the Fermi level it is so large that the named shells are a poor description. Most metals' empty p shells aren't projected on, so their neighbours' counts and shares take in part of that weight.", "The remaining notes are on the crystal's structure and ground state.", "Another structure of this formula, one from the Materials Project in space group Amm2, lies 10 meV per atom below the crystal."]}, "run_times": {"this_property": ["Our DFT code, r²SCAN single point with density of states (16 atoms, 196 k-points, 1,008-point k-mesh for the density of states): 64 s on 16 vCPUs (Intel Xeon)."]}}